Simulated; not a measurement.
{"formula": "TlCe(SO4)2", "space_group": "R-3m", "property": "effective masses", "method": {"name": "r²SCAN+U without spin–orbit coupling or phonons, as the bare bands' conductivity masses, averaged over each edge's carriers at 300 K", "program": "The DFT code and BoltzTraP2 26.3.1"}, "notes": ["A carrier's mass is the harmonic mean over directions.", "The distance to the next band is the least at one k-point, among the states within 0.1 eV of the edge.", "A density-of-states mass is that of one band with both spins which would hold as many carriers.", "Spin–orbit coupling on its heavy atoms can change the masses markedly.", "The moments are held in their order, which a real crystal may have lost at 300 K. Another order, even of nearly the same energy, can halve or double a heavy mass.", "Values are capped at 50 mₑ. A heavier mass is only rough, and the interpolation's noise can make it far too light.", "These masses can depend strongly on the U, and with the same U two codes differed by a quarter in one of our tests. Real carriers in such a crystal may hop as small polarons, which are left out.", "Coordinates of k are in the reciprocal axes of the conventional cell.", "The remaining notes are on the crystal's structure and ground state.", "In our tests on UO₂, CeO₂ and CeF₃, the gap in r²SCAN+U was about 1 to 3 eV too narrow (against the measured gaps in Chen and Kaltsoyannis, J. Phys. Chem. C 126, 11426, 2022; Lukens et al., Chemical Science, 2023; and Itoh et al., Journal of Luminescence, 2009).", "r²SCAN+U can choose the wrong magnetic order, or give one to a crystal that really has none.", "With a U, an order of the f orbitals can distort a crystal far more than it really does."], "caution": "Some of these results are doubtful; see the notes after them.", "values": {"electron_mass_mₑ": "over 50", "electron_masses_by_direction_mₑ": {"in the ab plane": "over 50", "along c": "over 50"}, "electron_density_of_states_mass_mₑ": 28, "effective_density_of_conduction_states_at_300_K_per_cm3": 3.8e+21, "conduction_bottom_at": "Γ", "distance_to_the_next_conduction_band_of_its_spin_eV": 0.07, "distance_to_the_conduction_bottom_of_the_other_spin_eV": 0.9, "hole_mass_mₑ": "over 50", "hole_masses_by_direction_mₑ": {"in the ab plane": "over 50", "along c": "over 50"}, "hole_density_of_states_mass_mₑ": 30, "effective_density_of_valence_states_at_300_K_per_cm3": 4.2e+21, "valence_top_at": "near k = (0.34, 0.34, 0.01)", "distance_to_the_next_valence_band_of_its_spin_eV": 1.93, "distance_to_the_valence_top_of_the_other_spin_eV": 1.96}, "structure": {"cell": {"a": 5.285, "c": 21.219}, "sites": [["Tl", "3a", 0, 0, 0], ["Ce", "3b", 0, 0, 0.5], ["S", "6c", 0, 0, 0.2314], ["O", "6c", 0, 0, 0.1612], ["O", "18h", 0.1528, 0.8472, 0.2542]], "relaxed_in": "r²SCAN+U (U = 1 eV on Ce)", "starting_structure": "a calculated one, made by putting other elements into a structure from the Materials Project or the Crystallography Open Database and relaxing it with the learned potential PET-OMat"}, "ground_state": {"method": "r²SCAN+U", "program": "dft", "energy_above_hull_meV_per_atom": 11, "magnetic_order": "ferromagnetic", "kind_of_order_is_decided_in_this_method": false}, "notes_on_the_results": {"notes": ["Electrons, whose edge lies at Γ: 490 mₑ in the ab plane and 2100 along c, with a harmonic mean of 650. Their density-of-states mass, that of one band with both spins which would hold as many carriers as all their valleys do, is 28.3 mₑ. At the edge's own wavevector, the next band of its spin lies 0.20 eV higher. Among the states within 0.1 eV of the edge, that vertical distance falls to about 0.07 eV. The other spin's edge lies about 0.90 eV higher.", "The valence band comes within 0.02 eV of its top at a point near k = (0.31, 0.32, 0.67) too.", "Holes, whose edge lies at a point near k = (0.34, 0.34, 0.01): 340 mₑ in the ab plane and 12000 along c, with a harmonic mean of 500. Their band comes within 0.02 eV of that edge at a point near k = (0.31, 0.32, 0.67). Their density-of-states mass, that of one band with both spins which would hold as many carriers as all their valleys do, is 30.3 mₑ. At the edge's own wavevector, the next band of its spin lies 2.36 eV lower. Among the states within 0.1 eV of the edge, that vertical distance falls to about 1.93 eV. The other spin's edge lies about 1.96 eV lower.", "HSE06 puts the valence top at zone-boundary point k = (0.5, 0, 0.5), so the holes' masses may differ from these.", "The gap of these bands, 2.05 eV, is well under HSE06's, 4.83, so their edges may be other states than the real ones, or have other shapes.", "The conduction band may be cerium's 4f, which r²SCAN misplaces.", "The remaining notes are on the crystal's structure and ground state.", "The crystal's relaxation began in space group C2/m with 12 atoms in the primitive cell, and ended within 0.03 Å of the higher symmetry of space group R-3m.", "The crystal lies 11 meV per atom above another structure of this formula, one built by analogy with a form of KCeS₂O₈, in space group P-1.", "The magnetic order is undecided, since the lowest states are too close to rank with confidence.", "An order of the f orbitals shifts atoms by up to 0.02 Å, which is averaged out in the structure that is given."], "on_the_method": {"known_error": "We have no test on magnets or on bands as narrow as its electrons' and holes', whose masses depend strongly on the functional and the U, and whose real carriers often hop as small polarons."}}, "run_times": {"this_property": ["r²SCAN+U single point with band energies, 5 runs (12 atoms, 256 k-points, spin-polarised): from 48 s (bands at 40 k-points) to 2.2 min (bands at 320 k-points) on 16 vCPUs (Intel Xeon), summing to 6.5 min.", "BoltzTraP2, band interpolation and Boltzmann transport (12 atoms, 4 bands, 162 irreducible k-points): 6 s on 4 vCPUs (AMD EPYC).", "Together these used 1.8 vCPU-hours."]}}